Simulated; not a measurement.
{"formula": "TiVCo2", "space_group": "P4/mmm", "property": "magnetocrystalline anisotropy and orbital moments", "method": {"name": "r²SCAN with spin–orbit coupling, in the projected form, by second variation, summed by tetrahedra, without the spins' canting", "program": "dft", "known_error": "On 20 ferromagnetic metals in our tests, given their measured structures and orders, it had the measured easy direction for 16 and the anisotropy constant within a factor of two for 10, but another order can reverse its sign. r²SCAN has no unique form for spins that can tilt. On 60 random magnets with small cells, in the DFT code but with smearing, older PAW data and coarser k-meshes, the spin–orbit part in its multicollinear form, which we trust less, differed from the projected form's by a median of 21%, and had the other sign for 6."}, "notes": ["The anisotropy is for 0 K, and includes the dipolar energy. We haven't tested the orbital moments against measurements.", "The remaining notes are on the crystal's structure and ground state.", "r²SCAN puts the magnetic metals Cr, Fe and Co too low in energy beside many of their compounds, so one that has been made can seem unstable, most of all where that element is among its competing phases.", "r²SCAN can give a metal moments that are too large, or that the real one lacks, and can choose the wrong order."], "structure": {"cell": {"a": 4.148, "c": 2.951}, "sites": [["Ti", "1a", 0, 0, 0], ["V", "1c", 0.5, 0.5, 0], ["Co", "2e", 0, 0.5, 0.5]], "relaxed_in": "r²SCAN", "starting_structure": "a calculated one from the Alexandria database"}, "values": {"anisotropy_constant_MJ_per_m3": -0.15, "anisotropy_energy_meV_per_magnetic_atom": -0.016, "easy_plane_at_right_angles_to": "c", "direction_is_clear_of_the_k_point_error": true, "field_that_turns_it_out_of_the_plane_T": 0.53, "spin_magnetisation_T": 0.71, "orbital_moments_μB": {"spins along c": {"Ti": -0.013, "V": -0.002, "Co": 0.042}, "spins along a": {"Ti": -0.011, "V": -0.006, "Co": 0.041}}}, "ground_state": {"method": "r²SCAN", "program": "dft", "energy_above_hull_meV_per_atom": 12, "magnetic_order": "ferromagnetic"}, "notes_on_the_results": {"notes": ["Spin–orbit coupling is added to the collinear state by second variation. In r²SCAN the spin moments within atomic spheres are Ti −0.32, V 0.87, Co 1.43 μB. The magnetic atoms are taken to be those of V and Co.", "The spins lie in the plane at right angles to c. Along c they cost 0.0156 meV per magnetic atom more, so K = −0.148 MJ/m³, to within about 0.010 from the k-points and how they are summed.", "In meV per magnetic atom, the energy along a less that along c is made of −0.0171 from spin–orbit coupling in second variation with smearing, −0.0021 from removing the smearing and +0.0036 from the dipolar fields between the atoms (without a sample's shape). Half the change in each element's spin–orbit energy is Ti +0.0036, V −0.0121, Co −0.0079. That splits what two elements cause together equally between them, and would add up to the first part if second order were exact.", "Orbital moments are means over a site's atoms, projected on orthogonalised (Löwdin) atomic orbitals, in second variation, and positive where parallel to the atom's spin.", "As a magnet it has no easy axis, and so no magnetic hardness.", "The dipolar part is summed over the spin density of the run without spin–orbit coupling. It leaves out each atom's field on itself, taking an atom to be all the points that lie nearest to it. With touching spheres as the atoms, it would be +0.0039 meV per magnetic atom, in place of +0.0036.", "In its projected form, r²SCAN sees the spin density only along the direction that is being tested, so a tilt of the spins away from that direction has no exchange field. Symmetry lets the spins cant when they lie along some of these directions. The projected form leaves out the energy of that canting, which can exceed the whole anisotropy, and reverse its sign.", "The finest k-mesh has 8,424 points. The directions' energies are summed on it by tetrahedra, which have no smearing but converge more slowly with the k-mesh. The density, the spin and orbital moments and the elements' shares have a Gaussian smearing of 0.1 eV. The PAW data and the cutoff, of 561 eV, are the defaults of the DFT code."]}, "run_times": {"this_property": ["r²SCAN single point (4 atoms, 1,053 k-points, spin-polarised): 13 s on 4 vCPUs (Intel Xeon).", "NumPy and SciPy, dipolar sum over the spin density: 1 s on 4 vCPUs (Intel Xeon).", "r²SCAN single point with force-theorem magnetic anisotropy, continued from the converged state (4 atoms, 1,053 k-points, 8,424-point k-mesh for the non-self-consistent bands, spin-polarised): 2.1 min on 4 vCPUs (Intel Xeon).", "Together these used 9.5 vCPU-minutes."]}}